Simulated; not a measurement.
{"series": "Wet etching of SiH(NH₂)₂–H, with 3 further water molecules", "what_changes": "the etchant", "about": "These values are gathered from the members' own records, and the series may have further members that aren't given here. A pair of members is compared in the methods that have both. The methods disagree on it if two put it in opposite orders, each by more than any stated margin, and it's otherwise too close to tell if one is within that margin. Signs are counted likewise. A percentage is null where the mean size is within the margin. Agreement between methods doesn't show that they're right.", "quantities": [{"quantity": "the free-energy barrier at 25 °C, in kJ/mol, as the largest rise from the separate reactants, their complex or an intermediate", "methods_and_checks": ["Each cluster is a free molecule, whose name gives the bond that breaks after a dash, or as atoms 1 and 2 of its SMILES, and one step's rate isn't a film's etch rate. The functionals' values are def2-TZVPD single points by PySCF 2.15.1, in SMD water unless another continuum is named, on B3LYP-D4's structures, which a learned potential proposed, and with B3LYP-D4's vibrations. Any CCSD(T) is Psi4 1.11's DLPNO, with MP2's correction to the basis limit and ωB97M-V's solvation. The separate reactants are the cluster alone, and the etchant with its waters, each at 1 mol/L but for water, which is pure. Every method's barrier is along the path whose top is the lowest found by ωB97M-V, though it may start from a minimum beside that path, and every method's highest free energy is on that same path, which needn't be the lowest by the other methods. These calculations missed their check against measurements. ωB97M-V's barriers are 13 kJ/mol (17%) off on average for molecules in water, and order 49 of 53 clearly different pairs rightly, but its differences are about as far off as the measured ones are large. Against films' etch rates it's 27 kJ/mol (30%) off for Si, Ge and their compounds, and 44 (54%) too low for metals' oxides. It orders only 24 of 35 clear pairs of films rightly, and wrongly makes nitride faster than silica in dilute HF, and Ge slower than Si in H₂O₂.", {"for": ["OH⁻"], "about": "Water's own path also runs in such a bath, so a barrier above water's doesn't mean that this etchant slows the step."}, {"for": ["H₂O₂, as an oxidant", "HO₂⁻, as an oxidant", "peracetic acid, as an oxidant"], "about": "In our oxidations by peroxides, ωB97M-V is on average 14 kJ/mol (about 12% of the barrier) above CCSD(T) at 100 highest saddles whose O–O is over 1.7 Å, by up to 49, but on average level with it at 292 shorter ones. So a barrier with a long O–O is probably too high, and its choice between two mechanisms with unlike O–O lengths is unreliable."}, {"for": ["H₂O₂, as an oxidant", "HO₂⁻, as an oxidant", "peracetic acid, as an oxidant"], "about": "The products' complex is the lowest oxidised form that was found, which may lie further steps beyond the last saddle."}]}, {"quantity": "the path's highest free energy above the separate reactants at 25 °C, in kJ/mol", "methods_and_checks": ["Each cluster is a free molecule, whose name gives the bond that breaks after a dash, or as atoms 1 and 2 of its SMILES, and one step's rate isn't a film's etch rate. The functionals' values are def2-TZVPD single points by PySCF 2.15.1, in SMD water unless another continuum is named, on B3LYP-D4's structures, which a learned potential proposed, and with B3LYP-D4's vibrations. Any CCSD(T) is Psi4 1.11's DLPNO, with MP2's correction to the basis limit and ωB97M-V's solvation. The separate reactants are the cluster alone, and the etchant with its waters, each at 1 mol/L but for water, which is pure. Every method's barrier is along the path whose top is the lowest found by ωB97M-V, though it may start from a minimum beside that path, and every method's highest free energy is on that same path, which needn't be the lowest by the other methods. These calculations missed their check against measurements. ωB97M-V's barriers are 13 kJ/mol (17%) off on average for molecules in water, and order 49 of 53 clearly different pairs rightly, but its differences are about as far off as the measured ones are large. Against films' etch rates it's 27 kJ/mol (30%) off for Si, Ge and their compounds, and 44 (54%) too low for metals' oxides. It orders only 24 of 35 clear pairs of films rightly, and wrongly makes nitride faster than silica in dilute HF, and Ge slower than Si in H₂O₂.", {"for": ["OH⁻"], "about": "Water's own path also runs in such a bath, so a barrier above water's doesn't mean that this etchant slows the step."}, {"for": ["H₂O₂, as an oxidant", "HO₂⁻, as an oxidant", "peracetic acid, as an oxidant"], "about": "In our oxidations by peroxides, ωB97M-V is on average 14 kJ/mol (about 12% of the barrier) above CCSD(T) at 100 highest saddles whose O–O is over 1.7 Å, by up to 49, but on average level with it at 292 shorter ones. So a barrier with a long O–O is probably too high, and its choice between two mechanisms with unlike O–O lengths is unreliable."}, {"for": ["H₂O₂, as an oxidant", "HO₂⁻, as an oxidant", "peracetic acid, as an oxidant"], "about": "The products' complex is the lowest oxidised form that was found, which may lie further steps beyond the last saddle."}], "members": [{"member": "water", "ωB97M-V": 71.2, "PBE0-D3(BJ)": 64.4, "r²SCAN-D4": 56.9, "LC-ωPBE-D3(BJ)": 66.4, "CCSD(T)": 79.2, "ωB97M-V in C-PCM": 76.4}, {"member": "OH⁻", "ωB97M-V": 58.1, "PBE0-D3(BJ)": 55.6, "r²SCAN-D4": 48.6, "LC-ωPBE-D3(BJ)": 62.2, "CCSD(T)": 62.7, "ωB97M-V in C-PCM": 60.8}, {"member": "HF", "ωB97M-V": 21.3, "PBE0-D3(BJ)": 19.6, "r²SCAN-D4": 14.3, "LC-ωPBE-D3(BJ)": 19.1, "CCSD(T)": 26.8, "ωB97M-V in C-PCM": 25.9}, {"member": "F⁻", "ωB97M-V": 88.9, "PBE0-D3(BJ)": 79.6, "r²SCAN-D4": 70.2, "LC-ωPBE-D3(BJ)": 87.2, "CCSD(T)": 95.0, "ωB97M-V in C-PCM": 82.9}, {"member": "HF₂⁻", "ωB97M-V": 52.7, "PBE0-D3(BJ)": 51.4, "r²SCAN-D4": 36.8, "LC-ωPBE-D3(BJ)": 55.9, "CCSD(T)": 66.7, "ωB97M-V in C-PCM": 57.6}, {"member": "H₂O₂, as an oxidant", "ωB97M-V": 66.7, "PBE0-D3(BJ)": 54.6, "r²SCAN-D4": 45.6, "LC-ωPBE-D3(BJ)": 61.2, "CCSD(T)": 76.6, "ωB97M-V in C-PCM": 69.6}, {"member": "HO₂⁻, as an oxidant", "ωB97M-V": 75.1, "LC-ωPBE-D3(BJ)": 92.3}, {"member": "peracetic acid, as an oxidant", "ωB97M-V": 37.4, "PBE0-D3(BJ)": 25.5, "r²SCAN-D4": 20.0, "LC-ωPBE-D3(BJ)": 52.8, "ωB97M-V in C-PCM": 42.8}]}, {"quantity": "the free energy of the whole reaction with the neutral reagent, between separate molecules with no explicit water at 25 °C, in kJ/mol", "methods_and_checks": ["Each cluster is a free molecule, whose name gives the bond that breaks after a dash, or as atoms 1 and 2 of its SMILES, and one step's rate isn't a film's etch rate. The functionals' values are def2-TZVPD single points by PySCF 2.15.1, in SMD water unless another continuum is named, on B3LYP-D4's structures, which a learned potential proposed, and with B3LYP-D4's vibrations. Any CCSD(T) is Psi4 1.11's DLPNO, with MP2's correction to the basis limit and ωB97M-V's solvation. The separate reactants are the cluster alone, and the etchant with its waters, each at 1 mol/L but for water, which is pure.", "Against eight measured equilibria, ωB97M-V's net reactions are 28 kJ/mol (109%) too favourable for the four in which HF replaces a borate's OH, and 6 (47%) off on average for the rest.", {"for": ["HF"], "about": "Against the NBS tables (Wagman et al., J. Phys. Chem. Ref. Data 11, Suppl. 2, 1982), ωB97M-V in SMD hydrates a lone HF 14 kJ/mol (43%) too weakly, and a water 4 kJ/mol (16%) too strongly, which by itself makes the side with HF too high."}], "members": [{"member": "water", "ωB97M-V": -88.8, "PBE0-D3(BJ)": -81.4, "r²SCAN-D4": -94.9, "LC-ωPBE-D3(BJ)": -84.9, "CCSD(T)": -87.8, "ωB97M-V in C-PCM": -95.6}, {"member": "HF", "ωB97M-V": -131.6, "PBE0-D3(BJ)": -122.5, "r²SCAN-D4": -139.0, "LC-ωPBE-D3(BJ)": -127.2, "CCSD(T)": -130.3, "ωB97M-V in C-PCM": -135.6}, {"member": "H₂O₂, as an oxidant", "ωB97M-V": -446.3, "PBE0-D3(BJ)": -439.6, "r²SCAN-D4": -444.1, "LC-ωPBE-D3(BJ)": -446.9, "CCSD(T)": -458.1, "ωB97M-V in C-PCM": -443.2}, {"member": "peracetic acid, as an oxidant", "ωB97M-V": -449.7, "PBE0-D3(BJ)": -440.6, "r²SCAN-D4": -438.0, "LC-ωPBE-D3(BJ)": -451.3, "CCSD(T)": -458.7, "ωB97M-V in C-PCM": -444.6}], "agreement": {"margin": 4.0, "all methods": {"on_each_member's_sign": {"agree": 4, "disagree": 0}, "on_each_pair's_order": {"agree": 5, "disagree": 1}}, "PBE0-D3(BJ) against ωB97M-V": {"on_each_member's_sign": {"agree": 4, "disagree": 0}, "on_each_pair's_order": {"agree": 5, "disagree": 0, "too_close_to_tell": 1}, "mean_difference": 8.07, "mean_absolute_difference_as_percent_of_the_mean_size": 2.9, "mean_absolute_difference_in_changes_between_members_as_percent_of_their_mean_size": 0.6}, "r²SCAN-D4 against ωB97M-V": {"on_each_member's_sign": {"agree": 4, "disagree": 0}, "on_each_pair's_order": {"agree": 5, "disagree": 0, "too_close_to_tell": 1}, "mean_difference": 0.1, "mean_absolute_difference_as_percent_of_the_mean_size": 2.5, "mean_absolute_difference_in_changes_between_members_as_percent_of_their_mean_size": 4.7}, "LC-ωPBE-D3(BJ) against ωB97M-V": {"on_each_member's_sign": {"agree": 4, "disagree": 0}, "on_each_pair's_order": {"agree": 5, "disagree": 0, "too_close_to_tell": 1}, "mean_difference": 1.52, "mean_absolute_difference_as_percent_of_the_mean_size": 0.9, "mean_absolute_difference_in_changes_between_members_as_percent_of_their_mean_size": 1.6}, "CCSD(T) against ωB97M-V": {"on_each_member's_sign": {"agree": 4, "disagree": 0}, "on_each_pair's_order": {"agree": 5, "disagree": 0, "too_close_to_tell": 1}, "mean_difference": -4.63, "mean_absolute_difference_as_percent_of_the_mean_size": 2.1, "mean_absolute_difference_in_changes_between_members_as_percent_of_their_mean_size": 3.5}, "ωB97M-V in C-PCM against ωB97M-V": {"on_each_member's_sign": {"agree": 4, "disagree": 0}, "on_each_pair's_order": {"agree": 5, "disagree": 0, "too_close_to_tell": 1}, "mean_difference": -0.65, "mean_absolute_difference_as_percent_of_the_mean_size": 1.7, "mean_absolute_difference_in_changes_between_members_as_percent_of_their_mean_size": 3.1}}}]}